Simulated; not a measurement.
{"formula": "Ga2SiSe", "space_group": "I-42d", "property": "point defect", "of": {"defect": "Si vacancy"}, "method": {"name": "DD-RSH-CAM supercell at one k-point, with the atoms held where r²SCAN left them after a search in PBEsol, and corrected for its size", "program": "VASP 6.6.1, with our DFT code for the band gap and the permittivities, and pydefect 0.10.1 for the correction", "known_error": "Seven anion vacancies' levels were 0.2 eV from measured ones on average."}, "notes": ["Charges from +4 to −2 were calculated, in a supercell of 48 atoms whose images lie 10.7 Å apart. There, at one mean-value k-point, away from Γ, VASP relaxed 19 defect structures with PBEsol, and then, with r²SCAN, the best at each charge that the defect held. A relaxation stops, often at its first step in the second functional, once it is predicted to gain under 4 meV more in the first or 8 meV in the second, and that gain is counted. One that runs out of steps may have up to 50 meV left. The size correction (after Kumagai and Oba) uses a static permittivity of 14.1 to 14.6 by axis.", "Only the nearest neighbours are listed, so longer bonds may be left out.", "The remaining notes are on the crystal's structure and ground state.", "The gap in r²SCAN is typically 20 to 30% too narrow, by our tests."], "caution": "Some of these results are doubtful; see the notes after them.", "structure": {"cell": {"a": 5.679, "c": 11.481}, "sites": [["Ga", "8d", 0.2233, 0.25, 0.125], ["Si", "4a", 0, 0, 0], ["Se", "4b", 0, 0, 0.5]], "relaxed_in": "r²SCAN", "starting_structure": "a calculated one from the Alexandria database"}, "values": {"host_band_gap_eV": 1.83, "stable_charges": [2, 0, -1, -2], "further_charges_may_be_stable": true, "transition_levels": [{"charges": "+2/0", "above_valence_band_eV": 0.53, "below_conduction_band_eV": 1.3}, {"charges": "0/-1", "above_valence_band_eV": 0.67, "below_conduction_band_eV": 1.15}, {"charges": "-1/-2", "above_valence_band_eV": 0.85, "below_conduction_band_eV": 0.98}]}, "ground_state": {"method": "r²SCAN", "program": "our DFT code", "energy_above_hull_meV_per_atom": 37, "magnetic_order": "none"}, "notes_on_the_results": {"notes": ["VASP then ran DD-RSH-CAM on five of the defect's structures and on the perfect cell, with the atoms held. Those are the states that were stable in r²SCAN or might become so, and the hybrid hasn't tested any other charge. The valence-band top is the perfect cell's highest level, moved by r²SCAN's step from its k-point to the true top, and the gap of 1.8 eV is DD-RSH-CAM's by our DFT code. DD-RSH-CAM's share of exact exchange falls from 100% at short range to 9% at long range, which is the inverse of the crystal's electronic permittivity, and is half way between at 0.4 Å.", "As the Fermi level rises through the gap, the defect's charge goes from +2 to 0, then −1, then −2. (+2/0) lies 0.53 eV above the valence-band top and 1.30 eV below the conduction-band bottom. It takes more than one electron at once, but there the charge +1 lies 0.01 eV higher, so near that a negative U isn't shown. (0/−1) lies 0.67 eV above the valence-band top and 1.15 eV below the conduction-band bottom. (−1/−2) lies 0.85 eV above the valence-band top and 0.98 eV below the conduction-band bottom.", "Counting from the valence-band top, the study from r²SCAN's energies, in HSE06's gap of 1.8 eV, has (+2/+1) at 0.40 eV; (+1/0) at 0.43 eV; (0/−1) at 0.44 eV; (−1/−2) at 0.73 eV. That puts (+2/+1) 1.36 eV, (+1/0) 1.32 eV, (0/−1) 1.32 eV and (−1/−2) 1.03 eV below HSE06's conduction-band bottom.", "At a charge of +2, its 4 nearest Ga (at first 2.38 Å away) move by up to 0.6 Å outwards and 0.4 Å inwards. At a charge of 0, its 4 nearest Ga (at first 2.38 Å away) move by 0.1 to 0.4 Å inwards. At a charge of −1, with one unpaired electron and 54% of the atoms' spin on three Ga and one Si, one Ga atom nearby moves 1.7 Å towards the site, and then has 3 Ga at 2.47 to 2.75 Å and 1 Si at 2.61 Å. At a charge of −2, one Ga atom nearby moves 1.8 Å towards the site, and then has 3 Ga at 2.45 to 2.59 Å and 1 Si at 2.62 Å.", "The study in r²SCAN has these doubts, which the hybrid hasn't tested. With the Fermi level at the valence-band top, Se on Si's site and a distant vacancy of Se together cost 1.1 eV less, so there this vacancy may turn into such a pair.", "The charge −1 is stable by only 0.09 eV, which is within this method's error, so it may not be stable at all."]}, "run_times": {"this_property": ["Our DFT code, r²SCAN DFPT permittivity and Born charges with their ground state (8 atoms, 147 k-points, further k-points of its own for the field's response): 35 s on 16 vCPUs (AMD EPYC).", "Our DFT code, RPA@r²SCAN dielectric matrix at one q-point with its ground state (8 atoms, 4 k-points, 772 empty bands, 150 eV screening cutoff): 13 s on 16 vCPUs (AMD EPYC).", "Our DFT code, DD-RSH-CAM single point (8 atoms, 75 k-points): 35 s on 16 vCPUs (AMD EPYC).", "Our DFT code, DD-RSH-CAM's screened stand-in single point with band energies (8 atoms, 75 k-points, bands at 2 k-points): 48 s on 16 vCPUs (AMD EPYC).", "Our DFT code, r²SCAN single point (8 atoms, 75 k-points): 6 s on 4 vCPUs (AMD EPYC).", "Our DFT code, HSE06 single point with band energies (8 atoms, 75 k-points, bands at 2 k-points): 37 s on 16 vCPUs (AMD EPYC).", "Our DFT code, r²SCAN single point with band energies (8 atoms, 5×5×5 k-mesh, bands at 4 k-points): 9 s on 4 vCPUs (AMD EPYC).", "Our DFT code, r²SCAN DFPT Γ-point phonons, permittivity and Born charges with their ground state (8 atoms, 147 k-points, further k-points of its own for the field's response): 42 s on 16 vCPUs (AMD EPYC).", "pydefect, finite-size charge corrections, 23 runs: 2 to 3 s each on 4 vCPUs, summing to 50 s.", "Its runs, timed or not, include those on the perfect crystal, and the semilocal search for the defect's structures."]}}